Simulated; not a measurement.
{"property": "hyperfine couplings of a paramagnetic defect, as ESR and ENDOR would see them", "host": "α-Al₂O₃", "formula": "Al2O3", "defect": "Ca on a site of Al next to Ga on a site of Al", "symbol": "Ca_Al–Ga_Al", "charge": 0, "spin_S": "1/2", "method": "Every coupling is calculated by DFT, and not measured, in the plane-wave PAW program VASP 6.6.1 (a patched build), with the tensors as in Szász, Hornos, Marsman and Gali (Phys. Rev. B 88, 075202). Each is under its method's name: the screened hybrid HSE06; DD-PBE0, an unscreened hybrid with a share of 1/ε∞ = 0.322 of exact exchange (with ε∞ from r²SCAN in our DFT code); the meta-GGA r²SCAN; or the GGA PBEsol. With less exact exchange a trapped carrier tends to spread further. The cell has 190 sites, on r²SCAN's lattice from our DFT code, with the Γ point alone, a cutoff of 405 eV and the PAW files Al_GW, Ca_sv_GW, Ga_d_GW and O. The starting structure and the spin came from an earlier search over sites, shapes and spins, in r²SCAN and HSE06 in our DFT code. HSE06 relaxed it at that spin, aiming at forces under 0.05 eV/Å. Each method was then made self-consistent at that one structure and spin, from HSE06's orbitals. The contact term includes VASP's perturbative term for the core's polarisation at O, which VASP finds with a GGA's potential in every method. It leaves out the frozen core's polarisation at Al, Ca and Ga. The calculation is scalar-relativistic, with no spin–orbit coupling, and so has no g shift and no orbital term. It has no vibrations either. Nuclear spins, moments and abundances are from EasySpin's table, after Stone (IAEA INDC(NDS)-0658 and 0650).", "lab_check": "For nuclei other than transition-metal guests' own, the method passed its check against 73 measured couplings of 45 centres: HSE06's median error in a coupling's size was 7%, with 65 within 30%. DD-PBE0's was 7%, r²SCAN's 10% and PBEsol's 19%. HSE06's median error in 16 measured quadrupole couplings' sizes was 8%, and 58 of 71 centres had the point group of their source's model. Signs weren't checked, and many of the measured values were read from abstracts or from others' tables. Another 8 measured centres have no finished calculation.", "known_error": "In tests in HSE06 on a few centres, the largest coupling of the atom with the most spin changed by up to 7% in a cell twice as large (5 centres, in SiC, AlN, Si₃N₄ and HfO₂), by up to 3% with a higher cutoff and finer grids (9 centres), and by under 1% when relaxed further (10). In the first two of those tests, weaker couplings changed by up to 11% and 6%. All of those were at the Γ point. For five more centres in smaller cells of InGaZnO₄, In₂O₃ and ZnO, three of them at a mean-value point, the higher cutoff and finer grids changed none by over 4%. In narrower gaps the spin reaches further, and the errors are larger: for Se⁺ in Si, in PBEsol, 512 sites on a mesh changed the nearest Si's coupling by about 20%, and a weaker one by over a factor of two. Each PAW file was tested on a few small radicals or free ions, against all-electron X2C in PySCF in the same functional, with the coupling's operator by our own code. Each isotope below has VASP's error in a for the worst test with s-like spin, and for the worst with pure p or d spin, whose a comes from polarisation alone, where there was such a test. Those errors are percentages of the all-electron HSE06 value, and a positive one lies on the side away from zero. With p or d spin, much of r²SCAN's and PBEsol's difference from HSE06 in a is this error in the core's treatment, so b and the atoms' spins compare the functionals more fairly. The field gradients weren't tested in that way. Quadrupole couplings of B, Zn, Ga, Ge and In may be somewhat off. Searching 61 defects again, with three times the random moves, found a lower state at 7 of their 183 stable charges (4%).", "definitions": "Couplings are for H = S·A·I, with the state's whole spin S, and include the sign of the isotope's magnetic moment. The isotropic part a is the contact term. The axial part b is half of the dipolar principal value of largest size, so an axial tensor has a + 2b along its axis and a − b across it. At g = 2, 28.0 MHz splits a line by 1 mT. Vzz is the electric field gradient's principal value of largest size, and η is |Vxx − Vyy|/|Vzz|. In the methods other than HSE06, b and Vzz are from the principal values whose axes lie nearest to HSE06's. An atom's spin is the net spin, in electrons, of all the space that is nearer to it than to any other atom, so a vacancy's is shared among its neighbours. The parts by angular momentum are those within its PAW sphere, which misses much of a diffuse orbital and can take in some of a neighbour's. Places are in Å from the defect's middle. They and the axes are in the Cartesian frame of the primitive cell below. A small v is a vacancy.", "notes": ["The quadrupole coupling of Al may be somewhat too small, through its PAW file."], "structure_in_HSE06": {"in_words": "One Ca lies 0.30 Å from a 6-fold site of Al, with 6 O at 2.08 to 2.32 Å. One Ga lies on a 6-fold site of Al, with 6 O at 1.84 to 2.30 Å. Those two atoms are 3.36 Å apart.", "atoms_as_element_x_y_z_spin": ["Ca -0.04 -1.33 -1.03 0.01", "Ga 0.04 1.33 1.03 -0.01", "O 0.76 2.89 1.70 0.00", "O 0.96 -0.14 1.67 0.00", "O -1.73 1.26 1.76 0.00", "O -0.92 0.54 -0.45 0.36", "O 1.94 -1.54 -0.43 0.00", "O -1.08 -3.02 -0.44 0.00", "O 1.47 1.32 -0.51 0.00", "O -1.54 -1.43 -2.73 0.00", "O 0.73 -0.04 -2.75 0.00", "O -0.77 2.71 -0.63 0.55", "O 0.78 -2.70 -2.72 0.01"]}, "spin_on_all_atoms_by_element": {"HSE06": {"Al": -0.01, "Ca": 0.01, "Ga": -0.01, "O": 1.01}, "DD-PBE0": {"Al": -0.01, "Ca": 0.01, "Ga": -0.01, "O": 1.01}, "r²SCAN": {"Al": -0.01, "Ca": 0.01, "Ga": -0.01, "O": 1.01}, "PBEsol": {"Al": -0.01, "Ca": 0.01, "Ga": 0.0, "O": 1.0}}, "isotopes": {"⁶⁹Ga": {"I": "3/2", "γ/2π_MHz/T": 10.248, "Q_barn": 0.171, "natural_abundance_percent": 60.108, "tests_on_radicals": {"with s-like spin": {"all_electron_a_in_HSE06_MHz": 1783, "VASP's_error_percent": {"HSE06": -1, "r²SCAN": -3, "PBEsol": 0}}, "with pure p spin": {"all_electron_a_in_HSE06_MHz": -310, "VASP's_error_percent": {"HSE06": 22, "r²SCAN": 31, "PBEsol": 5}}, "VASP's_error_in_b_in_HSE06_percent": -2}}, "⁴³Ca": {"I": "7/2", "γ/2π_MHz/T": -2.869, "Q_barn": -0.0408, "natural_abundance_percent": 0.135, "tests_on_radicals": {"with s-like spin": {"all_electron_a_in_HSE06_MHz": -299, "VASP's_error_percent": {"HSE06": 2, "r²SCAN": 3, "PBEsol": 3}}, "VASP's_error_in_b_in_HSE06_percent": -3}}, "¹⁷O": {"I": "5/2", "γ/2π_MHz/T": -5.774, "Q_barn": -0.0256, "natural_abundance_percent": 0.038, "tests_on_radicals": {"with s-like spin": {"all_electron_a_in_HSE06_MHz": -275, "VASP's_error_percent": {"HSE06": 3, "r²SCAN": 15, "PBEsol": 6}}, "with pure p spin": {"all_electron_a_in_HSE06_MHz": -58.8, "VASP's_error_percent": {"HSE06": 5, "r²SCAN": 69, "PBEsol": 19}}, "VASP's_error_in_b_in_HSE06_percent": 2}}, "²⁷Al": {"I": "5/2", "γ/2π_MHz/T": 11.103, "Q_barn": 0.1466, "natural_abundance_percent": 100.0, "tests_on_radicals": {"with s-like spin": {"all_electron_a_in_HSE06_MHz": 640, "VASP's_error_percent": {"HSE06": -1, "r²SCAN": -5, "PBEsol": 0}}, "with pure p spin": {"all_electron_a_in_HSE06_MHz": -118, "VASP's_error_percent": {"HSE06": 4, "r²SCAN": 11, "PBEsol": -4}}, "VASP's_error_in_b_in_HSE06_percent": 0}}}, "about_the_shells": "No symmetry was imposed on the runs. The approximate point group has those of the crystal's operations that keep the nearby atoms within 0.07 Å (0.2 Å in a flexible network, if its bonds match), and the main spins and their couplings within 15%, in HSE06 or on a mesh if one was run. Spins and tensors are averaged over it, since the supercell and its k-point often have less symmetry than the defect. Where they split like nuclei by more than that, the group found is too low. A shell is the nuclei of one element that lie about as far from the defect's middle and whose principal values match within about 5% of the largest, by symmetry or by chance. Its values are their mean, and its place, neighbours and axis are those of one of them. Only the defect's own atoms, those with the most spin and the most strongly coupled are given, and none that lies nearly as close to the defect's image in the next cell. The values are for one frozen structure, whose spin can be gathered on fewer atoms than ESR finds. A real centre that hops or tunnels between like distortions shows their average, and one on another of the host's sites may differ.", "approximate_point_group": "C1", "shells": [{"nucleus": "⁶⁹Ga", "count": 1, "role": "the defect's own", "place_Å": "0.04 1.33 1.03", "from_the_nearest_atom_with_the_most_spin_Å": 2.3, "neighbours": "5 O at 1.84 to 2.10 Å", "spin_on_each_atom": {"HSE06": -0.007, "DD-PBE0": -0.009, "r²SCAN": -0.005, "PBEsol": -0.002}, "spin_in_its_sphere_in_HSE06": {"s": -0.004, "p": -0.008, "d": 0.002}, "isotropic_a_MHz": {"HSE06": -71.5, "DD-PBE0": -79.9, "r²SCAN": -59.4, "PBEsol": -41.8}, "axial_b_MHz": {"HSE06": -2.33, "DD-PBE0": -2.89, "r²SCAN": -1.5, "PBEsol": -0.77}, "principal_values_in_HSE06_MHz": [-76.1, -70.7, -67.6], "axis_of_b_in_HSE06": "0.41 -0.25 0.88", "quadrupole_coupling_eQVzz/h_MHz": {"HSE06": 23.0, "DD-PBE0": 23.3, "r²SCAN": 22.6, "PBEsol": 22.0}, "η_in_HSE06": 0.7}, {"nucleus": "⁴³Ca", "count": 1, "role": "the defect's own", "place_Å": "-0.04 -1.33 -1.03", "from_the_nearest_atom_with_the_most_spin_Å": 4.13, "neighbours": "6 O at 2.08 to 2.32 Å", "spin_on_each_atom": {"HSE06": 0.012, "DD-PBE0": 0.011, "r²SCAN": 0.012, "PBEsol": 0.013}, "spin_in_its_sphere_in_HSE06": {"s": 0.002, "p": 0.005, "d": 0.006}, "isotropic_a_MHz": {"HSE06": -8.68, "DD-PBE0": -9.02, "r²SCAN": -7.05, "PBEsol": -3.54}, "axial_b_MHz": {"HSE06": -2.98, "DD-PBE0": -2.79, "r²SCAN": -3.39, "PBEsol": -3.77}, "principal_values_in_HSE06_MHz": [-14.6, -5.71, -5.69], "axis_of_b_in_HSE06": "-0.49 0.80 0.34", "quadrupole_coupling_eQVzz/h_MHz": {"HSE06": -4.78, "DD-PBE0": -4.78, "r²SCAN": -4.83, "PBEsol": -4.75}, "η_in_HSE06": 0.47}, {"nucleus": "¹⁷O", "count": 1, "role": "the one with the most spin in HSE06", "place_Å": "-0.77 2.71 -0.63", "neighbours": "3 Al at 1.87 to 2.00 Å", "spin_on_each_atom": {"HSE06": 0.554, "DD-PBE0": 0.582, "r²SCAN": 0.491, "PBEsol": 0.427}, "spin_in_its_sphere_in_HSE06": {"s": 0.011, "p": 0.473}, "isotropic_a_MHz": {"HSE06": -54.2, "DD-PBE0": -60.5, "r²SCAN": -77.1, "PBEsol": -30.7}, "core's_part_of_a_in_HSE06_MHz": 76.6, "axial_b_MHz": {"HSE06": -90.7, "DD-PBE0": -95.2, "r²SCAN": -80.9, "PBEsol": -68.3}, "principal_values_in_HSE06_MHz": [-236, 36.6, 36.3], "axis_of_b_in_HSE06": "0.07 0.89 -0.44", "quadrupole_coupling_eQVzz/h_MHz": {"HSE06": -9.29, "DD-PBE0": -9.91, "r²SCAN": -7.88, "PBEsol": -6.34}, "η_in_HSE06": 0.34}, {"nucleus": "¹⁷O", "count": 1, "place_Å": "-0.92 0.54 -0.45", "from_the_nearest_atom_with_the_most_spin_Å": 2.18, "neighbours": "2 Al at 1.87 to 1.93 Å, 1 Ga at 1.93 Å and 1 Ca at 2.15 Å", "spin_on_each_atom": {"HSE06": 0.364, "DD-PBE0": 0.359, "r²SCAN": 0.35, "PBEsol": 0.323}, "spin_in_its_sphere_in_HSE06": {"s": 0.01, "p": 0.315}, "isotropic_a_MHz": {"HSE06": -61.0, "DD-PBE0": -66.1, "r²SCAN": -71.6, "PBEsol": -40.4}, "core's_part_of_a_in_HSE06_MHz": 51.2, "axial_b_MHz": {"HSE06": -61.2, "DD-PBE0": -61.0, "r²SCAN": -58.6, "PBEsol": -52.1}, "principal_values_in_HSE06_MHz": [-183, 0.76, -0.31], "axis_of_b_in_HSE06": "-0.12 0.99 0.06", "quadrupole_coupling_eQVzz/h_MHz": {"HSE06": -5.28, "DD-PBE0": -5.35, "r²SCAN": -4.65, "PBEsol": -3.78}, "η_in_HSE06": 0.31}, {"nucleus": "¹⁷O", "count": 1, "place_Å": "-1.67 3.99 -2.66", "from_the_nearest_atom_with_the_most_spin_Å": 2.56, "neighbours": "4 Al at 1.86 to 1.99 Å", "spin_on_each_atom": {"HSE06": 0.036, "DD-PBE0": 0.031, "r²SCAN": 0.052, "PBEsol": 0.06}, "spin_in_its_sphere_in_HSE06": {"s": 0.001, "p": 0.033}, "isotropic_a_MHz": {"HSE06": -5.36, "DD-PBE0": -5.68, "r²SCAN": -7.85, "PBEsol": -3.82}, "core's_part_of_a_in_HSE06_MHz": 5.45, "axial_b_MHz": {"HSE06": -6.8, "DD-PBE0": -6.0, "r²SCAN": -9.1, "PBEsol": -9.9}, "principal_values_in_HSE06_MHz": [-19.0, 1.47, 1.43], "axis_of_b_in_HSE06": "0.42 -0.49 0.76", "quadrupole_coupling_eQVzz/h_MHz": {"HSE06": 2.01, "DD-PBE0": 2.09, "r²SCAN": 1.69, "PBEsol": 1.6}, "η_in_HSE06": 0.58}, {"nucleus": "²⁷Al", "count": 1, "place_Å": "0.01 1.39 -1.91", "from_the_nearest_atom_with_the_most_spin_Å": 2.0, "neighbours": "6 O at 1.81 to 2.03 Å", "spin_on_each_atom": {"HSE06": -0.007, "DD-PBE0": -0.008, "r²SCAN": -0.007, "PBEsol": -0.005}, "spin_in_its_sphere_in_HSE06": {"s": -0.002, "p": -0.003, "d": -0.002}, "isotropic_a_MHz": {"HSE06": -14.5, "DD-PBE0": -15.4, "r²SCAN": -12.7, "PBEsol": -11.9}, "axial_b_MHz": {"HSE06": -0.54, "DD-PBE0": -0.52, "r²SCAN": -0.5, "PBEsol": -0.54}, "principal_values_in_HSE06_MHz": [-15.6, -14.4, -13.4], "quadrupole_coupling_eQVzz/h_MHz": {"HSE06": 4.95, "DD-PBE0": 4.98, "r²SCAN": 4.8, "PBEsol": 4.89}, "η_in_HSE06": 0.26}, {"nucleus": "²⁷Al", "count": 1, "place_Å": "-2.48 2.72 -1.39", "from_the_nearest_atom_with_the_most_spin_Å": 1.87, "neighbours": "6 O at 1.85 to 1.97 Å", "spin_on_each_atom": {"HSE06": -0.005, "DD-PBE0": -0.005, "r²SCAN": -0.005, "PBEsol": -0.003}, "spin_in_its_sphere_in_HSE06": {"s": -0.002, "p": -0.003, "d": -0.001}, "isotropic_a_MHz": {"HSE06": -14.2, "DD-PBE0": -14.9, "r²SCAN": -13.4, "PBEsol": -11.3}, "axial_b_MHz": {"HSE06": 0.82, "DD-PBE0": 0.83, "r²SCAN": 0.67, "PBEsol": 0.62}, "principal_values_in_HSE06_MHz": [-15.3, -14.7, -12.6], "axis_of_b_in_HSE06": "0.89 -0.20 0.40", "quadrupole_coupling_eQVzz/h_MHz": {"HSE06": -1.51, "DD-PBE0": -1.47, "r²SCAN": -1.63, "PBEsol": -1.9}, "η_in_HSE06": 0.88}, {"nucleus": "²⁷Al", "count": 1, "place_Å": "0.02 4.16 0.41", "from_the_nearest_atom_with_the_most_spin_Å": 1.95, "neighbours": "6 O at 1.84 to 1.95 Å", "spin_on_each_atom": {"HSE06": 0.002, "DD-PBE0": 0.002, "r²SCAN": 0.001, "PBEsol": 0.003}, "spin_in_its_sphere_in_HSE06": {"s": -0.001, "d": 0.002}, "isotropic_a_MHz": {"HSE06": -11.7, "DD-PBE0": -11.9, "r²SCAN": -11.4, "PBEsol": -7.99}, "axial_b_MHz": {"HSE06": 2.19, "DD-PBE0": 2.27, "r²SCAN": 1.83, "PBEsol": 1.72}, "principal_values_in_HSE06_MHz": [-14.0, -13.9, -7.37], "axis_of_b_in_HSE06": "0.42 0.73 0.54", "quadrupole_coupling_eQVzz/h_MHz": {"HSE06": 4.22, "DD-PBE0": 4.42, "r²SCAN": 3.63, "PBEsol": 3.28}, "η_in_HSE06": 0.59}], "agreement_between_methods": {"about": "Each is against HSE06. The overlap is 1 − Σ|s − s′|/Σ(|s| + |s′|) over all atoms, and is 1 where their spins are the same. The counts and the mean are over the shells above that have a principal value of 5 MHz or more in HSE06, and the mean is of the changes' sizes, in the principal value whose axis lies nearest to that of HSE06's largest.", "DD-PBE0": {"overlap_of_the_atoms'_spins": 0.97, "shells_with_the_same_sign_of_a": "8 of 8", "same_strongest_shell": true, "mean_change_in_the_largest_principal_value_percent": 5}, "r²SCAN": {"overlap_of_the_atoms'_spins": 0.93, "shells_with_the_same_sign_of_a": "8 of 8", "same_strongest_shell": true, "mean_change_in_the_largest_principal_value_percent": 11}, "PBEsol": {"overlap_of_the_atoms'_spins": 0.84, "shells_with_the_same_sign_of_a": "8 of 8", "same_strongest_shell": true, "mean_change_in_the_largest_principal_value_percent": 26}}, "host_crystal": {"space_group": "R-3c", "primitive_cell_Å": ["-4.7596 0.0000 0.0000", "2.3798 -4.1219 0.0000", "-2.3798 1.3740 4.3321"], "supercell_matrix": [[-2, -3, -1], [0, 2, -1], [3, 0, -1]], "nearest_image_Å": 12.7}, "run_times": ["a rough start in PBEsol or PBEsol+U, an HSE06 relaxation, and the couplings in HSE06 and then in the three other methods, in VASP (190 atoms): 5,253 s on 16 vCPUs (AMD EPYC)."]}